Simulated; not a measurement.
{"formula": "SrTiO3", "space_group": "Imma", "property": "point defect", "of": {"defect": "Sr vacancy"}, "method": {"name": "r²SCAN supercell at one k-point, searched from several starting structures in PBEsol, corrected for its size, and set against HSE06's band edges", "program": "VASP 6.6.1, with our DFT code for the band edges and the permittivity, and pydefect 0.10.1 for the correction"}, "notes": ["Charges from +2 to −2 were calculated, in a supercell of 60 atoms whose images lie 9.6 Å apart. There, at one mean-value k-point, away from Γ, VASP relaxed 43 defect structures with PBEsol, and then, with r²SCAN, the best at each charge that the defect held. A relaxation stops, often at its first step in the second functional, once it is predicted to gain under 4 meV more in the first or 8 meV in the second, and that gain is counted. One that runs out of steps may have up to 50 meV left. The size correction (after Kumagai and Oba) uses a static permittivity taken as over 200. In our DFT code's perturbation theory with r²SCAN a polar vibration is imaginary, at 91i cm⁻¹, so the crystal has no static permittivity of its own, and that vibration is taken as real and very soft.", "At a charge of 0 or above, the vacancy's holes can bond the anions around it in many ways. So further starting structures brought those anions together, or moved one towards the empty site. The most promising new structures, if any, were also relaxed in r²SCAN, and count where it finds them clearly lower. A still lower one isn't ruled out.", "Only the nearest neighbours are listed, so longer bonds may be left out. In such a compound of Ti, HSE06's gap may be too wide as well as too narrow, and the levels' depths err with it. The edges' error also passes into the formation energies of charged states, and of those with a shallow or localised carrier.", "The remaining notes are on the crystal's structure and ground state.", "The gap in r²SCAN is typically 20 to 30% too narrow, by our tests."], "caution": "Some of these results are doubtful; see the notes after them.", "structure": {"cell": {"a": 5.522, "b": 7.805, "c": 5.53}, "sites": [["Sr", "4e", 0, 0.25, 0.5003], ["Ti", "4a", 0, 0, 0], ["O", "4e", 0, 0.25, 0.0228], ["O", "8g", 0.25, 0.5115, 0.25]], "relaxed_in": "r²SCAN", "starting_structure": "a calculated one from the Open Quantum Materials Database"}, "values": {"host_band_gap_eV": 3.38, "stable_charges": null, "transition_levels": [{"charges": "+2/+1", "above_valence_band_eV": null, "below_conduction_band_eV": null}, {"charges": "+1/-2", "above_valence_band_eV": null, "below_conduction_band_eV": null}], "formation_energy_with_fermi_level_at_valence_band_top_eV": {"+2": 2.68, "+1": null, "0": 3.81, "-2": 4.58}, "formation_energy_with_fermi_level_in_mid_gap_eV": null, "growth_for_these_energies": {"favours_the_defect": "most", "chemical_potentials_from_elements_at_0_K_eV": {"Sr": -6.19}, "in_equilibrium_with": ["O₂ gas at 1000 K and 1 bar", "solid TiO₂ from the Materials Project"]}, "opposite_growth": {"chemical_potentials_from_elements_at_0_K_eV": {"Sr": -0.82}, "in_equilibrium_with": ["solid Sr₄Ti₃O₁₀ from the Materials Project", "solid Ti₂O from the Materials Project"], "adds_to_formation_energy_eV": 5.37}}, "ground_state": {"method": "r²SCAN", "program": "our DFT code", "energy_above_hull_meV_per_atom": 0, "magnetic_order": "none"}, "notes_on_the_results": {"notes": ["By its imaginary polar vibration the perfect crystal would distort at 0 K, and these numbers are for the undistorted form.", "Aligned by the mean electrostatic potential, HSE06's valence-band top lies 0.70 eV below r²SCAN's, and its conduction-band bottom 0.40 eV above r²SCAN's, whose gap is 2.28 eV with the supercell's settings. Unless it is said below, a deep level stays put while those edges move, so its depth changes by that edge's shift.", "The level (+1/−2) isn't settled: at a charge of +1, its electron might trap itself in so polar a crystal, and no distortion that would trap it was calculated. Whatever that state's energy, the charges +2 and 0 cross 0.56 eV above the valence-band top and 2.82 eV below the conduction-band bottom. The charge of −2 may not be stable at all, since the state at a charge of +1 may lie lower.", "At a charge of −2, its 12 nearest O (at first 2.64 to 2.89 Å away) move by up to 0.2 Å outwards and 0.1 Å inwards. At a charge of +2, one O atom nearby moves 2.0 Å towards the site, and then has 2 O at 1.48 Å.", "At a charge of 0 it or the atoms near it can rearrange, but the best such structure that was found misses being stable by 0.17 eV where it comes nearest: one O atom nearby moves 1.3 Å, and then has 1 O at 1.49 Å.", "The following capture's numbers are only for information, and aren't settled, since one of its two states is never stable. At a charge of −1 the defect can capture an electron from the conduction-band bottom, which frees 3.15 eV. The atoms then move, by 1.9 amu^½ Å in mass-weighted distance, and give 0.92 eV to phonons, so the emission peaks at 2.23 eV. Of that relaxation, 0.37 eV is the correction for the cell's size, mostly for the ions' polarisation beyond it. The motion and its forces are only those within the cell. By the forces that set off that motion, the phonons' mean energy is 63 meV, and so the Huang–Rhys factor is 15. That makes the band 0.57 eV wide at half its height in the cold, and 0.62 eV at 300 K. The two states' parabolas cross 1.3 eV up, which is the classical barrier to capture without light. Any error in HSE06's gap passes into these energies. This capture is at the level (−1/−2), 0.23 eV above the valence-band top and 3.15 eV below the conduction-band bottom. That isn't among the levels above, since the state at a charge of −1 misses being stable by 0.24 eV where it comes nearest. In that state the hole traps itself. 59% of its orbital is on one O, with 15% in all on two more O nearby. The first O's 2 bonds to Ti, of 1.90 to 1.96 Å, lengthen by between 0.08 and 0.15 Å, and its 3 bonds to Sr, of 2.70 to 2.80 Å, change by between −0.07 and +0.14 Å.", "These further numbers aren't settled. A state at a charge of +1 isn't counted, since this method can't put a further, loosely held hole on the same footing as the trapped first one. If it is counted, then by r²SCAN's own states, at +2, +1, 0 and −2, without the trapped one, (+2/+1) lies 0.40 eV above the valence-band top, and (+1/−2) lies 0.50 eV above the valence-band top.", "There is only a bound on the energy at a charge of +1, so the levels on either side aren't settled, and nor is the energy in mid-gap.", "These numbers aren't settled, and are only for information. The charges that came out stable are +2 and −2. With the Fermi level at the valence-band top, the formation energy came out at 6.06 eV or less at a charge of +1. A bound isn't a run's energy, but that of the next charge with a weakly bound carrier added. Counted from the valence-band top, the runs put the level (+2/−2) at 0.47 eV. In mid-gap the formation energy came out at 1.20 eV.", "With the Fermi level at the valence-band top, the formation energy is 4.35 eV at a charge of −1. By these runs that charge is never stable.", "O₂ is taken as no richer than at 1000 K and 1 bar, and all else is at 0 K. With the Fermi level less than 1.09 eV below the conduction-band bottom its energy is below zero, so it would form until it had pushed the Fermi level back.", "The remaining notes are on the crystal's structure and ground state.", "The crystal's relaxation began in space group Pnma with 20 atoms in the primitive cell, and ended within 0.03 Å of the higher symmetry of space group Imma."], "on_the_method": {"known_error": "This sort of defect wasn't checked systematically, but donors' levels deeper than 0.1 eV were 0.4 eV from measured ones on average, and anion vacancies' 0.6 eV; formation energies were 0.5 eV off for Schottky and Frenkel pairs, nearly all in halides, and a like calculation of neutral oxygen vacancies was 0.8 eV off."}}, "run_times": {"this_property": ["Our DFT code, r²SCAN single point, 2 runs (10 atoms): 5 s (4×4×4 k-mesh) and 11 s (300 k-points) on 4 vCPUs (Intel Xeon).", "Our DFT code, HSE06 single point with band energies (10 atoms, 4×4×4 k-mesh, bands at 4 k-points): 26 s on 16 vCPUs (Intel Xeon).", "Our DFT code, r²SCAN single point with band energies (10 atoms, 6×6×6 k-mesh, bands at 4 k-points): 8 s on 4 vCPUs (Intel Xeon).", "Our DFT code, r²SCAN DFPT Γ-point phonons, permittivity and Born charges with their ground state (10 atoms, 5×5×5 k-mesh, further k-points of its own for the field's response): 18 s on 16 vCPUs (AMD EPYC).", "pydefect, finite-size charge corrections, 37 runs: 2 to 5 s each on 4 vCPUs, summing to 86 s.", "Its runs, timed or not, include those on the perfect crystal, and any on an element, but not those behind its hull of competing phases."]}}